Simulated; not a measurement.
{"formula": "Ag3Ga5", "space_group": "Imm2", "property": "relaxed structure and formation energy", "method": {"name": "r²SCAN", "program": "dft", "known_error": "On alloys and other crystals with few anions or none in our tests, it missed measured formation enthalpies by 0.05 eV per atom and volumes by 1.5% on average. Its competing phases and elements may have used any of our builds. Put on one zero, their energies agreed within 0.13 meV per atom in nine of ten, but about one magnetic run in fifty ended in another state."}, "notes": ["A learned potential took the relaxation's first steps, and DFT finished it. No distortion of lower symmetry was looked for, except any that an order of spins or orbitals brings, so the crystal may be unstable against one.", "The hull is built from a list of measured and predicted phases of these elements, in the same method. Most of those were relaxed by a learned potential and then loosely by DFT, which in a few left the potential's cell as it was.", "In our tests the cohesive energies of 22 transition metals missed by 0.4 eV per atom on average, and a compound carries its elements' errors in proportion.", "The states at the Fermi level are averaged over about 0.1 eV.", "A label such as Ag1 counts that element's sites, in the structure's order.", "The formation energy is relative to fcc Ag and α-Ga."], "values": {"formation_energy_eV_per_atom": 0.091, "energy_above_hull_meV_per_atom": 98, "cohesive_energy_eV_per_atom": 2.76, "band_gap_eV": 0.0, "states_at_fermi_level_per_eV_per_atom": 0.31, "unenhanced_sommerfeld_coefficient_mJ_per_K2_per_mol_of_atoms": 0.73, "density_g_per_cm3": 7.83, "volume_Å3_per_atom": 17.81, "magnetic_order": "none", "dimensions_of_bonding": 3, "is_polar": true, "nearest_neighbours_Å": {"Ag–Ga": 2.74, "Ga–Ga": 2.74}, "neighbours": {"Ag1": "8 Ga (4 at 2.80, 2 at 2.88 and 2 at 3.00 Å) and 4 Ag (2 at 2.88 and 2 at 2.94 Å) [anticuboctahedron]", "Ag2": "6 Ga (4 at 2.74 and 2 at 3.07 Å) and 4 Ag (2 at 2.88 and 2 at 2.98 Å)", "Ag3": "6 Ga (4 at 2.77 and 2 at 2.95 Å) and 6 Ag (2 at 2.88, 2 at 2.94 and 2 at 2.98 Å) [anticuboctahedron]", "Ga1": "4 Ag at 2.80 Å and 8 Ga at 2.86 to 3.07 Å [anticuboctahedron]", "Ga2": "6 Ag (4 at 2.74 and 2 at 2.95 Å) and 4 Ga (2 at 2.74 and 2 at 2.88 Å)", "Ga3": "10 Ga at 2.74 to 3.07 Å", "Ga4": "8 Ga (4 at 2.83, 2 at 2.86 and 2 at 2.88 Å) and 2 Ag at 3.00 Å", "Ga5": "8 Ag (4 at 2.77, 2 at 2.88 and 2 at 3.07 Å) and 4 Ga (2 at 2.88 and 2 at 3.02 Å) [anticuboctahedron]"}, "lowest_mixture_of_other_formulas": [{"formula": "Ag3Ga", "space_group": "R3", "share_of_atoms": 0.5, "formation_energy_eV_per_atom": -0.014, "structure_is_by_analogy": true}, {"formula": "Ga", "share_of_atoms": 0.5}], "energy_above_that_mixture_meV_per_atom": 98}, "structure": {"cell": {"a": 2.876, "b": 4.49, "c": 22.066}, "sites": [["Ag", "2a", 0, 0, 0], ["Ag", "2a", 0, 0, 0.2955], ["Ag", "2b", 0, 0.5, 0.384], ["Ga", "2a", 0, 0, 0.5388], ["Ga", "2a", 0, 0, 0.7675], ["Ga", "2b", 0, 0.5, 0.1618], ["Ga", "2b", 0, 0.5, 0.6191], ["Ga", "2b", 0, 0.5, 0.9182]], "relaxed_in": "r²SCAN", "before_relaxation": {"source": "a calculated one from the Alexandria database", "space_group": "Imm2", "cell": {"a": 2.937, "b": 4.497, "c": 22.52}, "sites": [["Ag", "2a", 0, 0, 0], ["Ag", "2a", 0, 0, 0.2959], ["Ag", "2b", 0, 0.5, 0.3849], ["Ga", "2a", 0, 0, 0.5396], ["Ga", "2a", 0, 0, 0.7698], ["Ga", "2b", 0, 0.5, 0.1644], ["Ga", "2b", 0, 0.5, 0.6202], ["Ga", "2b", 0, 0.5, 0.9176]]}}, "notes_on_the_results": {"notes": ["Another structure of this formula, one from Alexandria in space group Pmm2, lies 3 meV per atom below the crystal, which counts as a tie, and its volume is about 3% smaller.", "No lower state came from starting with parallel spins."]}, "run_times": {"relaxation_and_ground_state": ["The learned potential PET-MAD, first guess at the structure, which DFT may not use (8 atoms): 11 s on 4 vCPUs (Intel Xeon).", "r²SCAN single point, 5 runs (8 atoms): from 14 s (240 k-points, light settings) to 55 s (720 k-points) on 4 vCPUs (Intel Xeon), summing to 2.6 min.", "r²SCAN relaxation, 2 runs (8 atoms): 9 s (400 k-points, 7 steps) and 28 s (720 k-points, 5 steps) on 16 vCPUs.", "r²SCAN single point with band energies (8 atoms, 405 k-points, bands at 272 k-points): 24 s on 16 vCPUs (Intel Xeon).", "Together these used 28 vCPU-minutes."]}}